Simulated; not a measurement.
{"material": "amorphous Si₅₉H₂₉C₁₂ at 2.250 g/cm³", "family": "covalent amorphous films", "design": {"base": "Si", "second": "C", "second_percent": 12, "third": "H", "third_percent": 29, "fourth": null, "fourth_percent": 0, "packing": 101}, "nominal_atomic_percent": {"C": 12.0, "H": 29.0, "Si": 59.0}, "method": "One cell of this glass, which learned potentials quenched from the melt and DFT then relaxed. One cell's values scatter about the glass's. Springs hindered gas molecules from forming while it was hot, and where there is Si they also hinder any O from bonding to C or H. The density is an input. So fast a quench leaves far more dangling bonds than a real film has, and the composition may really crystallise or unmix. VASP then calculated the cells in r²SCAN+rVV10 at one k-point, without spin. A cell counts as relaxed if no force is over 0.15 eV/Å. A learned potential proposes how the ions follow a strain or a field, and directions in which it slides are pinned. That can leave one cell's modulus a fifth too high. The moduli are Voigt's averages, an upper bound. Neighbours are counted within 0.4 Å of the sum of their covalent radii but not across four-membered rings, and their means are over the atoms other than hydrogen. The mean bond length averages each kind of bond's median, and leaves out bonds to hydrogen. The formation energy is from the elements' crystals and molecules, whose runs had their own cutoff and k-meshes, with no correction. The electrons' responses are plain r²SCAN's. The spectrum is of independent electrons on a finer mesh, with the empty bands raised by HSE06's shift. The index is at 633 nm, from ε∞ in a finite field, with that spectrum's dispersion. A defect's absorption can pull a cell's index below √ε∞.", "check_against_measurements": {"summary": "Against measurements on deposited films, at their measured densities, this method's mean error, and its root-mean-square error in a change, were: Young's modulus 15% high and 31% (9 cases, and 4 with no value); index 31% high and 76% (10 cases, and 7 with no value); dielectric constant κ 4% low and 23% (13 cases, and 1 with no value). Over amorphous materials of all sorts, they were 1% high and 2% for 50 bond lengths, and 1% high and 13% for 53 coordination numbers. The index did no better than predicting no change. No formation energy or thermal conductivity was compared.", "properties": {"Young's modulus": {"bar": "missed, with an error in a change of 31%, against a bar of 22% and 143% for predicting no change", "least_change_taken_as_resolved": "37%"}, "dielectric constant κ": {"bar": "missed, with an error in a change of 23%, against a bar of 15% and 40% for predicting no change", "least_change_taken_as_resolved": "27%"}, "mean bond length": {"bar": "missed, with an error in a change of 2.7% among films, against a bar of 2% and 22% for predicting no change", "least_change_taken_as_resolved": "4%"}, "mean coordination number": {"bar": "missed, with an error in a change of 13% (15% among films), against a bar of 10% and 69% for predicting no change", "least_change_taken_as_resolved": "17%"}}, "failed": {"refractive index": "an error in a change of 76%, against a bar of 3.5% and 18% for predicting no change"}}, "caution": "Some of these results are doubtful; see the notes after them.", "atoms_in_the_cell": {"C": 15, "H": 36, "Si": 73}, "density_g_per_cm3": 2.25, "youngs_modulus_gpa": 92.542, "mean_coordination": 4.0, "mean_bond_length_angstrom": 2.237, "formation_energy_ev_per_atom": 0.176, "pressure_gpa": 4.65, "bulk_modulus_gpa": 72.295, "shear_modulus_gpa": 35.962, "failures": [], "structure_from_the_learned_potential": {"cubic_cell_side_angstrom": 11.871, "positions_angstrom": {"C": [[5.512, 1.234, 9.095], [5.926, 1.675, 7.676], [3.053, 7.541, 3.787], [5.479, 8.185, 3.357], [3.091, 11.694, 10.762], [1.049, 9.607, 9.934], [2.237, 9.527, 0.785], [3.942, 9.08, 9.883], [5.233, 10.019, 0.414], [4.07, 8.667, 3.673], [4.765, 10.086, 9.073], [2.961, 11.828, 7.648], [5.055, 9.598, 7.668], [6.053, 7.357, 4.492], [3.55, 5.789, 8.066]], "H": [[5.757, 9.096, 0.172], [6.302, 0.802, 7.128], [6.126, 9.047, 3.172], [3.143, 6.997, 4.727], [2.02, 10.389, 1.423], [4.21, 5.219, 5.278], [4.141, 9.433, 7.094], [2.695, 10.763, 7.592], [2.857, 11.341, 3.079], [3.932, 6.705, 7.621], [5.47, 6.451, 4.613], [2.033, 7.925, 3.738], [3.623, 3.066, 7.604], [7.155, 10.312, 8.737], [4.378, 5.106, 8.244], [5.863, 7.071, 8.352], [2.013, 9.383, 5.908], [5.679, 10.302, 7.122], [5.85, 10.854, 0.079], [3.168, 6.82, 2.973], [4.604, 8.225, 10.061], [6.469, 5.677, 6.527], [5.946, 7.916, 5.429], [3.91, 7.601, 0.35], [6.36, 0.651, 9.49], [2.14, 4.693, 5.285], [5.595, 8.656, 7.682], [1.462, 6.686, 6.528], [5.142, 10.057, 1.496], [3.754, 9.374, 2.909], [2.886, 5.321, 7.341], [5.473, 7.597, 2.432], [2.527, 8.718, 1.449], [5.712, 10.147, 9.608], [4.095, 9.237, 4.608], [11.567, 1.995, 6.169]], "Si": [[10.102, 6.628, 10.609], [8.961, 7.072, 2.272], [7.246, 1.75, 3.834], [11.21, 7.181, 2.739], [3.693, 0.41, 5.961], [11.45, 9.565, 8.824], [8.101, 9.286, 9.199], [1.256, 0.705, 8.108], [7.446, 2.753, 7.75], [1.563, 3.98, 9.806], [11.257, 8.406, 4.771], [0.148, 5.005, 3.126], [1.305, 11.47, 10.207], [8.353, 1.171, 0.567], [9.469, 4.543, 9.764], [3.648, 3.153, 2.928], [1.523, 2.164, 3.468], [8.576, 8.945, 0.997], [4.54, 2.434, 6.614], [9.347, 1.765, 2.6], [8.992, 8.632, 5.465], [11.85, 6.785, 6.452], [3.066, 1.214, 0.106], [10.836, 7.389, 8.465], [4.104, 6.309, 11.519], [7.839, 10.991, 1.727], [9.15, 11.232, 3.585], [11.122, 0.487, 3.418], [1.137, 5.086, 1.06], [5.971, 11.829, 2.833], [2.136, 0.034, 4.252], [10.585, 9.995, 0.421], [8.724, 7.75, 7.603], [9.708, 0.887, 10.611], [3.583, 10.042, 11.477], [2.302, 8.427, 9.37], [6.405, 5.987, 11.274], [8.385, 2.756, 5.637], [0.258, 3.402, 11.681], [6.946, 6.223, 7.823], [9.301, 1.627, 8.466], [10.808, 4.727, 6.027], [4.774, 3.927, 4.832], [8.924, 5.032, 1.117], [11.84, 6.957, 0.404], [0.927, 3.858, 5.08], [2.574, 6.115, 9.649], [3.441, 3.263, 10.973], [10.386, 1.517, 5.387], [0.891, 10.147, 5.257], [6.426, 2.439, 0.421], [4.722, 1.485, 1.692], [7.967, 7.761, 10.969], [9.54, 11.84, 6.889], [8.77, 4.863, 4.728], [11.561, 0.196, 11.854], [7.882, 6.99, 4.297], [6.689, 4.581, 1.288], [0.725, 9.022, 11.694], [6.716, 4.034, 3.612], [4.082, 11.832, 9.158], [1.02, 1.661, 1.166], [5.867, 11.678, 5.071], [3.4, 4.596, 1.033], [1.024, 3.022, 7.753], [8.0, 10.757, 5.526], [9.829, 3.329, 11.646], [5.553, 2.794, 10.192], [9.809, 10.472, 10.137], [9.937, 4.019, 2.897], [10.619, 3.512, 8.02], [11.684, 11.043, 7.083], [7.119, 4.508, 9.387]]}}, "structure_relaxed_by_dft": {"cubic_cell_side_angstrom": 11.871, "positions_angstrom": {"C": [[5.501, 1.242, 9.08], [5.873, 1.73, 7.655], [3.081, 7.559, 3.703], [5.519, 8.187, 3.353], [3.122, 11.679, 10.751], [1.049, 9.612, 9.922], [2.244, 9.567, 0.791], [3.944, 9.042, 9.836], [5.288, 9.929, 0.326], [4.108, 8.681, 3.637], [4.739, 10.066, 9.013], [2.938, 11.854, 7.641], [4.984, 9.565, 7.599], [6.053, 7.347, 4.501], [3.576, 5.828, 8.087]], "H": [[5.753, 8.97, 0.075], [6.238, 0.874, 7.059], [6.185, 9.046, 3.186], [3.169, 6.969, 4.621], [2.001, 10.485, 1.347], [4.214, 5.256, 5.227], [4.05, 9.469, 7.033], [2.669, 10.784, 7.593], [2.906, 11.281, 3.077], [3.949, 6.761, 7.659], [5.473, 6.432, 4.604], [2.058, 7.95, 3.672], [3.517, 3.124, 7.559], [7.139, 10.265, 8.763], [4.417, 5.146, 8.238], [5.904, 7.181, 8.507], [2.025, 9.372, 5.965], [5.646, 10.238, 7.05], [5.933, 10.732, 11.823], [3.197, 6.869, 2.856], [4.621, 8.196, 10.029], [6.334, 5.781, 6.611], [5.926, 7.896, 5.446], [3.787, 7.637, 0.432], [6.373, 0.663, 9.446], [2.257, 4.471, 5.304], [5.463, 8.586, 7.6], [1.448, 6.642, 6.505], [5.249, 9.977, 1.414], [3.818, 9.404, 2.87], [2.897, 5.367, 7.363], [5.534, 7.602, 2.42], [2.522, 8.803, 1.515], [5.701, 10.115, 9.523], [4.109, 9.244, 4.582], [11.613, 1.945, 6.155]], "Si": [[10.109, 6.649, 10.605], [8.962, 7.103, 2.312], [7.231, 1.661, 3.927], [11.217, 7.21, 2.769], [3.638, 0.444, 5.946], [11.434, 9.567, 8.81], [8.084, 9.244, 9.248], [1.227, 0.709, 8.132], [7.401, 2.816, 7.738], [1.544, 3.969, 9.838], [11.261, 8.406, 4.814], [0.208, 5.056, 3.105], [1.32, 11.478, 10.215], [8.397, 1.225, 0.557], [9.415, 4.589, 9.767], [3.663, 3.155, 2.91], [1.546, 2.129, 3.419], [8.621, 8.995, 1.052], [4.471, 2.48, 6.609], [9.396, 1.803, 2.592], [8.987, 8.624, 5.499], [11.83, 6.735, 6.458], [3.096, 1.199, 0.108], [10.837, 7.387, 8.464], [4.121, 6.363, 11.62], [7.781, 11.029, 1.681], [9.015, 11.346, 3.585], [11.086, 0.378, 3.426], [1.154, 5.082, 1.031], [5.927, 11.746, 2.82], [2.125, 11.851, 4.209], [10.618, 10.013, 0.406], [8.704, 7.734, 7.621], [9.688, 0.847, 10.59], [3.605, 10.028, 11.464], [2.287, 8.378, 9.497], [6.415, 6.017, 11.394], [8.432, 2.742, 5.687], [0.23, 3.414, 11.687], [6.895, 6.256, 7.906], [9.21, 1.622, 8.48], [10.859, 4.6, 6.069], [4.786, 3.95, 4.825], [8.979, 5.075, 1.165], [11.835, 6.955, 0.409], [0.945, 3.857, 4.954], [2.623, 6.071, 9.708], [3.449, 3.238, 10.961], [10.414, 1.486, 5.381], [0.904, 10.137, 5.301], [6.454, 2.465, 0.424], [4.763, 1.489, 1.692], [7.982, 7.768, 11.056], [9.502, 11.858, 6.889], [8.787, 4.865, 4.761], [11.558, 0.232, 11.837], [7.884, 6.976, 4.328], [6.763, 4.577, 1.366], [0.735, 9.01, 11.711], [6.771, 3.959, 3.687], [4.085, 11.833, 9.135], [1.041, 1.672, 1.143], [5.861, 11.739, 5.091], [3.406, 4.574, 1.013], [0.968, 3.021, 7.799], [7.97, 10.742, 5.542], [9.803, 3.366, 11.658], [5.56, 2.807, 10.189], [9.804, 10.447, 10.134], [9.992, 4.056, 2.932], [10.577, 3.467, 8.093], [11.654, 11.066, 7.087], [7.089, 4.524, 9.431]]}}, "notes_on_the_results": {"known_limit": "A later test found that the cells of amorphous Si₅₉H₂₉C₁₂ at 2.250 g/cm³ (a packing of 101) have partly unmixed. On average, Si is 94% of the atoms in a cell's richer half and 36% in the other, where a random mix would give about 66% and 52%. The means over the cells may therefore depend on their size, and needn't be a uniform film's. "}, "run_times": ["melt and quenches on learned NEPs in LAMMPS, and an anneal on PET-MAD-S 1.6, 6 runs (124 to 125 atoms): 3,287 to 14,198 s each on 4 vCPUs (AMD EPYC, Intel Xeon).", "r²SCAN+rVV10 relaxation in VASP, 6 runs (124 to 125 atoms): 429 to 1,448 s each on 16 vCPUs (AMD EPYC, Intel Xeon).", "r²SCAN response to a field in VASP, 2 runs (124 atoms): 2,141 to 2,572 s each on 16 vCPUs (AMD EPYC).", "r²SCAN+rVV10 force constants in VASP, 2 runs (124 atoms): 1,005 to 1,072 s each on 16 vCPUs (AMD EPYC).", "r²SCAN+rVV10 elastic constants in VASP, 6 runs (124 to 125 atoms): 807 to 1,740 s each on 16 vCPUs (AMD EPYC, Intel Xeon).", "HSE06 levels in VASP, 4 runs (124 to 125 atoms): 91 to 143 s each on 16 vCPUs (AMD EPYC).", "r²SCAN optical spectrum in VASP, 4 runs (124 to 125 atoms): 410 to 721 s each on 16 vCPUs (AMD EPYC, Intel Xeon).", "r²SCAN response to a field in VASP, with no result, 2 runs: 84 to 93 s each on 16 vCPUs (AMD EPYC, Intel Xeon)."]}